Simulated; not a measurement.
{"formula": "CoPd2S4", "space_group": "Imma", "property": "orbital make-up of the electronic states", "method": {"name": "r²SCAN, with Löwdin's projections of the states", "program": "our DFT code", "known_error": "In our tests on 61 crystals, our DFT code and VASP agreed within 0.05 eV on a centre and 1 point on a share nine times in ten, but another choice of orbitals often changes a share by 10 to 60% of itself, and typically moves a centre by 0.1 eV, or by 0.3 for an early metal's d and 0.7 for a metal's p."}, "notes": ["Our DFT code projects the states on free atoms' orbitals, made orthogonal by Löwdin's method, and our own script averages over energy, so counts and shares are approximate.", "A shell's centre is the mean energy of the middle 80% of its filled states, over all its element's atoms, and its marks are the means around their 10% and 90% points. Its count includes its share of the bonds, so a formally empty shell has one too.", "Energies are from the Fermi level, and states are counted down to −12 eV, or −17 for S 3p. A shell may have gaps between its marks, so its centre is a mean and needn't be a level. Weight in a distant band can pull a mark far out, and the centre too.", "Densities of states are of both spins, and are converged to about 5%, except beside narrow peaks and in dips. Those at the Fermi level are averaged over about 0.1 eV, so beside a steep edge they take in its tail.", "The rest of the states lies in shells that aren't named, such as most elements' outer s, or in no orbital, as between the atoms. Most metals' empty p shells aren't projected on, so their neighbours' counts and shares take in part of that weight."], "structure": {"cell": {"a": 6.793, "b": 7.049, "c": 9.794}, "sites": [["Co", "4c", 0.25, 0.25, 0.25], ["Pd", "4a", 0, 0, 0], ["Pd", "4e", 0, 0.25, 0.6296], ["S", "8h", 0, 0.0352, 0.2444], ["S", "8i", 0.2348, 0.25, 0.0201]], "relaxed_in": "r²SCAN", "starting_structure": "a calculated one from the Alexandria database"}, "values": {"filled_shells": {"Co 3d": {"electrons_per_atom": 7.7, "centre_eV": -2.01, "lower_mark_eV": -4.6, "upper_mark_eV": -0.8}, "Pd 4d": {"electrons_per_atom": 8.8, "centre_eV": -3.54, "lower_mark_eV": -6.1, "upper_mark_eV": -1.3}, "S 3p": {"electrons_per_atom": 4.4, "centre_eV": -4.23, "lower_mark_eV": -6.5, "upper_mark_eV": -1.1}}, "states_at_the_fermi_level_per_eV_per_atom": 0.46, "mean_states_per_eV_per_atom_in_ranges_from_the_fermi_level": {"−1.5 to 0 eV": 0.78, "−0.3 to 0 eV": 0.55, "0 to 0.3 eV": 0.33, "0 to 1.5 eV": 0.49}, "shares_at_the_fermi_level_percent": {"S 3p": 51, "Pd 4d": 28, "Co 3d": 16, "the rest": 6}, "states_at_the_fermi_level_per_eV_per_atom_of_its_element": {"Co 3d": 0.52, "Pd 4d": 0.45, "S 3p": 0.41}}, "ground_state": {"method": "r²SCAN", "program": "our DFT code", "energy_above_hull_meV_per_atom": 61, "magnetic_order": "none"}, "notes_on_the_results": {"notes": ["Within 1.5 eV of the Fermi level the density of states, per eV and atom and averaged over about 0.1 eV, is highest (1.21) at −1.30 eV. Within 1.5 eV of the Fermi level it is lowest (0.17) at +0.45 eV."]}, "run_times": {"this_property": ["Our DFT code, r²SCAN single point with density of states (14 atoms, 7×7×7 k-mesh, 12×12×12 k-mesh for the density of states): 37 s on 16 vCPUs (AMD EPYC)."]}}